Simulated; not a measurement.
{"formula": "TmPtP", "space_group": "P-6m2", "property": "plasma frequency and Fermi velocity", "method": {"name": "r²SCAN", "program": "Our DFT code and BoltzTraP2 26.3.1", "known_error": "In our tests on 28 metals, its plasma frequencies missed the measured ones by 13% in the median and were mostly too high, most of all in the magnets Fe and FeSn, at 1.7 and 2.6 times the measured."}, "notes": ["BoltzTraP2 interpolated the bands from 270 irreducible k-points. The sums over the Fermi surface are at 300 K, without spin–orbit coupling. The plasma frequency is Drude's, unscreened. All electrons are taken to have one mean free path λ, which isn't calculated. Correlations that make electrons heavier are left out.", "The remaining notes are on the crystal's structure and ground state.", "Tm is calculated as trivalent, with its 4f electrons held in the core, so their moment and levels are left out. Its PAW file is pslibrary's, regenerated with an added f projector that was set by agreement with VASP.", "The ground state's values with spin–orbit coupling are our DFT code's without it, plus the changes that VASP finds in r²SCAN, since our DFT code can't add it with our PAW files that hold 4f electrons in the core."], "caution": "The crystal's structure or ground state is in some doubt; see the notes after the results.", "values": {"plasma_frequency_eV": 4.49, "rms_fermi_velocity_1e5_m_per_s": 6.51, "resistivity_times_mean_free_path_1e-16_ohm_m2": 17.0, "lowest_plasma_frequency_eV": 4.42, "highest_plasma_frequency_eV": 4.61, "resistivity_times_mean_free_path_along_best_axis_1e-16_ohm_m2": 14.6, "resistivity_times_mean_free_path_along_worst_axis_1e-16_ohm_m2": 18.5}, "structure": {"cell": {"a": 4.078, "c": 3.818}, "sites": [["Tm", "1a", 0, 0, 0], ["Pt", "1d", "1/3", "2/3", 0.5], ["P", "1f", "2/3", "1/3", 0.5]], "relaxed_in": "r²SCAN", "starting_structure": "a calculated one from the Materials Project"}, "ground_state": {"method": "r²SCAN", "program": "our DFT code", "energy_above_hull_meV_per_atom": 0, "magnetic_order_without_4f_moments": "none"}, "notes_on_the_results": {"notes": ["The plasma frequency is 4.42 eV in the ab plane and 4.61 along c, with a root mean square of 4.49. On their own k-mesh, these sums have 0.33 states per eV and atom at the Fermi level.", "The resistivity times λ is 18.5 × 10⁻¹⁶ Ω m² in the ab plane and 14.6 along c, with a harmonic mean of 17.0.", "The remaining notes are on the crystal's structure and ground state.", "Only estimates put some other structures of this formula higher, so one may still be lower. They rest partly on a stored DFT result in VASP's r²SCAN, shifted by a fit to the scale of our DFT code's r²SCAN, and partly on a structure that a learned potential relaxed, and DFT didn't."]}, "run_times": {"this_property": ["Our DFT code, r²SCAN single point with band energies, 3 runs (3 atoms, 10×10×10 k-mesh): from 9 s (bands at 133 k-points) to 13 s (bands at 320 k-points) on 4 vCPUs (AMD EPYC), summing to 34 s.", "BoltzTraP2, band interpolation and Boltzmann transport, 2 runs (3 atoms, 3 bands): 7 s (270 irreducible k-points) and 8 s (133 irreducible k-points) on 4 vCPUs (Intel Xeon).", "Together these used 3.3 vCPU-minutes."]}}